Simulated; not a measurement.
{"formula": "Ho2(C2O4)(HPO3)2·4H2O", "space_group": "P-1", "property": "dielectric response", "method": {"name": "r²SCAN perturbation theory, at 0 K", "program": "our DFT code", "known_error": "In our tests against measurements, in r²SCAN, electronic permittivities of main-group and closed-shell compounds were typically 4% too high (65 crystals), and static ones under 20 were 4% off (85, mostly measured at room temperature); in oxides with 4f in the core, three electronic ones were within 7% and four static ones under 30 were 1 to 22% off, but no tested crystal was molecular or hydrogen-bonded."}, "notes": ["Harmonic stretches of bonds to H lie several per cent above the real ones.", "Any group that turns in the real crystal, and would add to the static permittivity, is held here in one orientation.", "The indices and the reflectance, at normal incidence, hold well below the gap and above the vibrations, and the polarisability is by Clausius and Mossotti's relation. A single permittivity is a mean over directions, and the single index and the reflectance follow from the mean electronic permittivity. The principal indices are listed lowest first, and the birefringence is their spread.", "Tensors have x along a and y in the plane of a and b, and a Born tensor is that of the atom at its site's listed position, with a row for each direction of the field. An element's sites are numbered in the structure's order.", "The listed frequencies are harmonic, at Γ and transverse, with each degenerate set given once. Stability away from Γ wasn't calculated.", "The remaining notes are on the crystal's structure and ground state.", "Ho is calculated as trivalent, with its 4f electrons held in the core, so their moment and levels are left out. Its PAW file is pslibrary's, regenerated with an added f projector that was set by agreement with VASP.", "The gap in r²SCAN is usually too narrow, but the 4f levels that are left out, above all Pr's and Tb's, can really lie inside a wide gap, and make the real one narrower still."], "values": {"static_permittivity": 6.07, "electronic_permittivity": 2.6, "ionic_permittivity": 3.46, "refractive_index": 1.61, "principal_refractive_indices": [1.566, 1.622, 1.652], "birefringence": 0.087, "reflectance_below_the_gap": 0.055, "electronic_polarisability_Å3_per_formula_unit": 25.5, "static_permittivity_tensor": [[6.43, 0.8, -0.13], [0.8, 6.41, 0.02], [-0.13, 0.02, 5.36]], "electronic_permittivity_tensor": [[2.6, -0.08, 0.08], [-0.08, 2.54, 0.04], [0.08, 0.04, 2.67]], "born_charges_e": [{"site": "Ho", "mean": 3.85, "tensor": [[3.98, 0.06, 0.04], [-0.02, 3.77, 0.1], [0.08, 0.17, 3.79]]}, {"site": "H1", "mean": 0.66, "tensor": [[0.47, -0.3, -0.1], [-0.29, 1.14, 0.19], [-0.18, 0.4, 0.36]]}, {"site": "H2", "mean": 0.66, "tensor": [[0.6, -0.26, 0.25], [-0.25, 0.72, -0.38], [0.27, -0.46, 0.65]]}, {"site": "H3", "mean": -0.21, "tensor": [[-0.23, -0.02, 0.02], [-0.03, -0.19, -0.01], [0.01, -0.01, -0.21]]}, {"site": "H4", "mean": 0.47, "tensor": [[0.65, 0, -0.17], [-0.06, 0.38, 0.04], [-0.05, -0.01, 0.38]]}, {"site": "H5", "mean": 0.5, "tensor": [[0.31, 0.06, 0.01], [0.06, 0.39, -0.13], [-0.05, -0.06, 0.81]]}, {"site": "C", "mean": 1.61, "tensor": [[0.84, -0.22, 0.51], [-0.17, 0.93, 0.42], [0.53, 0.38, 3.06]]}, {"site": "P", "mean": 3.01, "tensor": [[3.78, -0.16, 0.56], [-0.02, 3.19, 0.17], [0.48, -0.03, 2.04]]}, {"site": "O1", "mean": -1.49, "tensor": [[-0.78, 0.24, -0.27], [0.31, -1.26, -0.37], [-0.04, -0.74, -2.41]]}, {"site": "O2", "mean": -1.43, "tensor": [[-1.05, 0.25, -0.32], [0.18, -0.84, -0.16], [-0.57, 0.14, -2.41]]}, {"site": "O3", "mean": -1.81, "tensor": [[-1.94, -0.42, 0.1], [-0.57, -2.53, -0.21], [0.02, -0.22, -0.96]]}, {"site": "O4", "mean": -1.8, "tensor": [[-2.01, 0.4, 0.17], [0.48, -2.35, -0.02], [0.15, 0.11, -1.04]]}, {"site": "O5", "mean": -1.27, "tensor": [[-0.98, 0.28, -0.14], [0.23, -1.35, 0.02], [-0.07, 0, -1.47]]}, {"site": "O6", "mean": -0.98, "tensor": [[-0.92, 0.03, 0.01], [0.07, -0.92, 0.19], [-0.05, 0.18, -1.11]]}, {"site": "O7", "mean": -1.77, "tensor": [[-2.72, 0.08, -0.65], [0.08, -1.08, 0.16], [-0.53, 0.13, -1.5]]}], "infrared_active_frequencies_cm-1": [70, 109, 123, 135, 146, 159, 166, 181, 191, 207, 231, 247, 262, 271, 297, 349, 381, 418, 423, 474, 533, 542, 546, 600, 695, 722, 795, 841, 989, 999, 1023, 1045, 1123, 1366, 1626, 1667, 1689, 2540, 3369, 3422, 3603, 3687], "permittivity_that_each_adds": [0.29, 0.11, 0.11, 0.17, 0.13, 0.04, 0.18, 0.12, 0.29, 0.06, 0.1, 0.53, 0.11, 0.0, 0.17, 0.3, 0.03, 0.01, 0.03, 0.02, 0.08, 0.02, 0.04, 0.1, 0.03, 0.02, 0.01, 0.05, 0.01, 0.04, 0.06, 0.01, 0.1, 0.01, 0.01, 0.0, 0.05, 0.0, 0.01, 0.02, 0.0, 0.01], "other_optical_frequencies_cm-1": [66, 95, 104, 112, 124, 127, 137, 148, 164, 179, 187, 206, 238, 245, 268, 290, 292, 372, 431, 457, 516, 530, 545, 587, 607, 623, 711, 728, 830, 857, 939, 994, 1014, 1044, 1063, 1118, 1503, 1630, 1669, 1674, 2539, 3372, 3422, 3612, 3685], "highest_polar_longitudinal_frequency_cm-1": 3699}, "structure": {"cell": {"a": 6.418, "b": 6.822, "c": 7.514, "alpha": 110.7, "beta": 94.67, "gamma": 90.93}, "sites": [["Ho", "2i", 0.1234, 0.2214, 0.4339], ["H", "2i", 0.1663, 0.5163, 0.8183], ["H", "2i", 0.276, 0.3213, 0.8533], ["H", "2i", 0.3906, 0.7097, 0.2963], ["H", "2i", 0.5473, 0.1527, 0.932], ["H", "2i", 0.5426, 0.7629, 0.8721], ["C", "2i", 0.065, 0.9078, 0.0011], ["P", "2i", 0.3323, 0.747, 0.4797], ["O", "2i", 0.06, 0.7558, 0.8456], ["O", "2i", 0.1653, 0.9236, 0.1553], ["O", "2i", 0.1797, 0.5679, 0.4702], ["O", "2i", 0.1991, 0.9425, 0.5372], ["O", "2i", 0.2005, 0.3693, 0.7584], ["O", "2i", 0.4241, 0.2126, 0.993], ["O", "2i", 0.4685, 0.2296, 0.3898]], "relaxed_in": "r²SCAN", "starting_structure": "a measured one from the Crystallography Open Database"}, "ground_state": {"method": "r²SCAN", "program": "our DFT code", "energy_above_hull_meV_per_atom": 113, "magnetic_order_without_4f_moments": "none"}, "notes_on_the_results": {"notes": ["Of the 3.46 that the ions add to the mean permittivity, 0.53 comes from the vibration at 247 cm⁻¹ (kinetic energy 57% O, 28% Ho and 12% P), 0.30 from that at 349 cm⁻¹ (81% H and 17% O) and 0.29 from that at 70 cm⁻¹ (87% O). The polar vibrations' mean frequency, weighted by what each adds and taken over inverse squares, is 163 cm⁻¹.", "The lowest optical vibration's kinetic energy is 82% O, and the highest one's 93% H.", "The structure's symmetry forbids piezoelectricity."]}, "run_times": {"this_property": ["Our DFT code, r²SCAN DFPT Γ-point phonons, permittivity and Born charges with their ground state (30 atoms, 36 k-points): 16 min on 16 vCPUs (Intel Xeon)."]}}